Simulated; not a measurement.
{"formula": "SrSiF6", "space_group": "Fm-3m", "property": "orbital make-up of the electronic states", "method": {"name": "r²SCAN, with Löwdin's projections of the states", "program": "our DFT code", "known_error": "In our tests on 61 crystals, our DFT code and VASP agreed within 0.05 eV on a centre and 1 point on a share nine times in ten, but another choice of orbitals often changes a share by 10 to 60% of itself, and typically moves a centre by 0.1 eV, or by 0.3 for an early metal's d and 0.7 for a metal's p."}, "notes": ["Our DFT code projects the states on free atoms' orbitals, made orthogonal by Löwdin's method, and our own script averages over energy, so counts and shares are approximate.", "A shell's centre is the mean energy of the middle 80% of its filled states, over all its element's atoms, and its marks are the means around their 10% and 90% points. Its count includes its share of the bonds, so a formally empty shell has one too.", "What a shell has below the lowest energy that is counted, as in the 2s bands of N, O and F, is left out, so its count can be short.", "Energies are from the valence-band top, and states are counted down to −12 eV. A shell may have gaps between its marks, so its centre is a mean and needn't be a level. Weight in a distant band can pull a mark far out, and the centre too.", "The shares of the highest filled and the lowest empty state are means over any states that are degenerate with them. Those within 0.3 eV can differ, since a flatter band nearby can outweigh that state.", "The empty d shell of Sr is projected on for the shares, and not for the counts.", "The d shell of Sr is wide enough to take in part of the neighbours' states, so its weight in the filled states can be too high.", "The remaining notes are on the crystal's structure and ground state.", "The gap of a halide in r²SCAN is typically 25 to 35% too narrow, by our tests."], "caution": "Some of these results are doubtful; see the notes after them.", "values": {"filled_shells": {"Si 3p": {"electrons_per_atom": 0.6, "centre_eV": -3.97, "lower_mark_eV": -4.2, "upper_mark_eV": -2.8}, "F 2p": {"electrons_per_atom": 5.7, "centre_eV": -1.75, "lower_mark_eV": -4.2, "upper_mark_eV": -0.1}}, "shares_within_0.3_eV_of_the_valence_band_top_percent": {"F 2p": 99, "Sr 4d": 1}, "shares_within_0.3_eV_of_the_conduction_band_bottom_percent": {"F 2p": 1, "the rest": 98}, "shares_of_the_highest_filled_state_percent": {"F 2p": 100}, "shares_of_the_lowest_empty_state_percent": {"the rest": 100}}, "structure": {"cell": {"a": 8.198}, "sites": [["Sr", "4a", 0, 0, 0], ["Si", "4b", 0.5, 0.5, 0.5], ["F", "24e", 0.2936, 0, 0]], "relaxed_in": "r²SCAN", "starting_structure": "a calculated one from the Open Quantum Materials Database"}, "ground_state": {"method": "r²SCAN", "program": "our DFT code", "energy_above_hull_meV_per_atom": 42, "magnetic_order": "none"}, "notes_on_the_results": {"notes": ["The rest of the states lies in shells that aren't named, such as most elements' outer s, or in no orbital, as between the atoms. At the conduction-band bottom it is so large that the named shells are a poor description. Most metals' empty p shells aren't projected on, so their neighbours' counts and shares take in part of that weight.", "The remaining notes are on the crystal's structure and ground state.", "The crystal lies 42 meV per atom above another structure of this formula, one built by analogy with a form of BaSiF₆, in space group R-3m."]}, "run_times": {"this_property": ["Our DFT code, r²SCAN single point with density of states, 2 runs (8 atoms, 6×6×6 k-mesh, 12×12×12 k-mesh for the density of states): 12 s each on 4 vCPUs (AMD EPYC).", "Of these, the runs added for the analysis of the shells (methods run: r²SCAN) used 48 vCPU-seconds.", "Of these, the runs added for the analysis of the band edges (methods run: r²SCAN) used 48 vCPU-seconds.", "A calculation may also rest on runs that weren't added for it."]}}